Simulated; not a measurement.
{"formula": "PbYb2S4", "space_group": "Pnma", "property": "a calculation that gave no result", "of": {"calculation": "small strains"}, "method": {"name": "small strains, for the crystal as relaxed in r²SCAN+rVV10", "program": "The DFT code for the ground state"}, "notes": ["The remaining notes are on the crystal's structure and ground state.", "r²SCAN binds trivalent Yb too weakly, by about 0.6 eV for each Yb atom beyond its usual error, and divalent YbCl₂ by 0.4, in our tests against measurement. It also puts Yb's filled 4f levels too high, which narrows the gap of a compound of divalent Yb or closes it.", "r²SCAN+rVV10 can give a metal moments that are too large, or that the real one lacks, and can choose the wrong order."], "caution": "The crystal's structure or ground state is in some doubt; see the notes after the results.", "structure": {"cell": {"a": 11.668, "b": 4.196, "c": 13.86}, "sites": [["Pb", "4c", 0.2464, 0.25, 0.1426], ["Yb", "4c", 0.0459, 0.25, 0.8863], ["Yb", "4c", 0.155, 0.25, 0.3847], ["S", "4c", 0.0066, 0.25, 0.5316], ["S", "4c", 0.0306, 0.25, 0.2179], ["S", "4c", 0.2425, 0.25, 0.7906], ["S", "4c", 0.3518, 0.25, 0.5004]], "relaxed_in": "r²SCAN+rVV10", "starting_structure": "a calculated one from the Materials Project"}, "ground_state": {"method": "r²SCAN+rVV10", "program": "dft", "energy_above_hull_meV_per_atom": 93, "magnetic_order": "ferromagnetic", "kind_of_order_is_decided_in_this_method": false}, "notes_on_the_results": {"notes": ["A strained cell's electrons did not reach self-consistency.", "The remaining notes are on the crystal's structure and ground state.", "Another structure of this formula, one from the Materials Project in space group Pnma too but with its atoms arranged differently, lies 46 meV per atom below the crystal.", "The magnetic order is undecided, since the lowest states are too close to rank with confidence.", "With an open 4f shell on Yb, the crystal may really have a gap: in our tests r²SCAN left none in NaYbS₂, to which HSE06 gave 2.2 eV."]}, "run_times": {"this_calculation": ["r²SCAN+rVV10 relaxation in a fixed cell for the elastic constants, with its SCF unconverged, 4 runs (28 atoms, 260 k-points, spin-polarised): 20 to 55 min each on 16 vCPUs, summing to 2.1 h."]}}